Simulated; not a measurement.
{"formula": "Na4TiO4", "space_group": "P-1", "property": "electronic permittivity and Born charges", "method": {"name": "HSE06 perturbation theory, with the ions held, on the structure from r²SCAN", "program": "dft", "known_error": "In our tests of HSE06 on 19 crystals without moments, the electronic permittivity was typically 2% from the measured one, and at worst 35% too low."}, "notes": ["The indices and the reflectance, at normal incidence, hold well below the gap and above the vibrations, and the polarisability is by Clausius and Mossotti's relation. A single permittivity is a mean over directions, and the single index and the reflectance follow from the mean electronic permittivity. The principal indices are listed lowest first, and the birefringence is their spread.", "Tensors have x along a and y in the plane of a and b, and a Born tensor is that of the atom at its site's listed position, with a row for each direction of the field. An element's sites are numbered in the structure's order.", "The structure's stability wasn't tested in HSE06.", "The remaining notes are on the crystal's structure and ground state.", "In a wide-gap oxide of Ti, V, Nb, Ta, Mo or W, the gap in r²SCAN is typically 0 to 15% below the measured edge of absorption, by our tests."], "caution": "The crystal's structure or ground state is in some doubt; see the notes after the results.", "structure": {"cell": {"a": 5.728, "b": 5.74, "c": 8.65, "alpha": 81.75, "beta": 71.49, "gamma": 68.33}, "sites": [["Na", "2i", 0.0207, 0.266, 0.4351], ["Na", "2i", 0.1098, 0.7266, 0.1845], ["Na", "2i", 0.2583, 0.2424, 0.0114], ["Na", "2i", 0.4444, 0.2428, 0.6013], ["Ti", "2i", 0.342, 0.72, 0.7579], ["O", "2i", 0.1358, 0.5259, 0.8046], ["O", "2i", 0.2055, 0.9759, 0.6232], ["O", "2i", 0.3336, 0.4719, 0.3643], ["O", "2i", 0.3501, 0.842, 0.9374]], "relaxed_in": "r²SCAN", "starting_structure": "a calculated one from the Materials Project"}, "values": {"electronic_permittivity": 2.59, "refractive_index": 1.61, "principal_refractive_indices": [1.6, 1.609, 1.623], "birefringence": 0.023, "reflectance_below_the_gap": 0.055, "electronic_polarisability_Å3_per_formula_unit": 10.4, "electronic_permittivity_tensor": [[2.56, 0.01, 0.01], [0.01, 2.59, 0.02], [0.01, 0.02, 2.62]], "born_charges_e": [{"site": "Na1", "mean": 1.09, "tensor": [[1.23, -0.07, 0.08], [-0.12, 0.96, 0.01], [0.05, -0.03, 1.08]]}, {"site": "Na2", "mean": 1.07, "tensor": [[1.06, -0.09, 0.01], [-0.1, 1.13, 0.01], [-0.08, -0.04, 1.01]]}, {"site": "Na3", "mean": 1.04, "tensor": [[1.08, 0.03, -0.08], [0.04, 1.03, -0.06], [0.06, 0.04, 1.0]]}, {"site": "Na4", "mean": 0.99, "tensor": [[0.81, 0.14, -0.01], [0.18, 1.07, 0.07], [-0.04, 0.03, 1.08]]}, {"site": "Ti", "mean": 2.96, "tensor": [[2.81, 0.06, 0.09], [0.08, 2.92, 0.13], [0.09, 0.12, 3.15]]}, {"site": "O1", "mean": -1.76, "tensor": [[-2.25, -0.77, 0.33], [-0.78, -1.72, 0.21], [0.34, 0.23, -1.31]]}, {"site": "O2", "mean": -1.78, "tensor": [[-1.35, 0.34, -0.31], [0.42, -2.14, 0.73], [-0.29, 0.69, -1.84]]}, {"site": "O3", "mean": -1.79, "tensor": [[-1.86, 0.62, 0.49], [0.56, -1.74, -0.58], [0.53, -0.49, -1.78]]}, {"site": "O4", "mean": -1.82, "tensor": [[-1.54, -0.28, -0.61], [-0.28, -1.52, -0.51], [-0.66, -0.56, -2.38]]}]}, "ground_state": {"method": "r²SCAN", "program": "dft", "energy_above_hull_meV_per_atom": 0, "magnetic_order": "none"}, "notes_on_the_results": {"notes": ["The remaining notes are on the crystal's structure and ground state.", "Learned potentials relaxed some other structures of this formula and put them higher, and DFT didn't calculate them, so one may still be lower."]}, "run_times": {"this_property": ["HSE06 single point (18 atoms, 12 k-points): 19 s on 16 vCPUs (Intel Xeon).", "HSE06 DFPT permittivity and Born charges with their ground state (18 atoms, 12 k-points, further k-points of its own for the field's response): 62 s on 16 vCPUs (Intel Xeon).", "Together these used 22 vCPU-minutes."]}}